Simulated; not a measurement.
{"formula": "Zn3P2", "space_group": "P4_2/nmc", "property": "electric field gradients and quadrupole couplings", "method": {"name": "r²SCAN", "program": "our DFT code", "known_error": "In our tests on 74 crystals, 83 quadrupole couplings of various elements lay typically 10% from the measured ones, and within 25% four times in five, though small ones can be far off."}, "notes": ["The gradients are for atoms at rest. Vzz is the tensor's principal value of largest size. A coupling is the size of eQVzz/h, for the isotope's tabulated quadrupole moment Q (Stone, IAEA, INDC(NDS)-0833, 2021). A site's number counts its element's sites in the structure's order."], "caution": "The crystal's structure or ground state is in some doubt; see the notes after the results.", "structure": {"origin_choice": 2, "cell": {"a": 8.03, "c": 11.336}, "sites": [["Zn", "8g", 0.25, 0.0332, 0.1352], ["Zn", "8g", 0.25, 0.5028, 0.3973], ["Zn", "8g", 0.25, 0.5335, 0.8568], ["P", "4c", 0.75, 0.25, 0.003], ["P", "4d", 0.25, 0.25, 0.4958], ["P", "8f", 0.0038, 0.9962, 0.25]], "relaxed_in": "r²SCAN", "starting_structure": "a measured one from the Crystallography Open Database"}, "values": {"sites": {"Zn1": {"Vzz_1e21_V_per_m2": 9.05, "asymmetry": 0.01, "Vzz_axis": "at 78° to its shortest bond (to P)", "isotope": "67Zn", "quadrupole_coupling_size_MHz": 26.7, "highest_NQR_line_MHz": 8.01}, "Zn2": {"Vzz_1e21_V_per_m2": -8.27, "asymmetry": 0.49, "Vzz_axis": "at right angles to c", "isotope": "67Zn", "quadrupole_coupling_size_MHz": 24.4, "highest_NQR_line_MHz": 7.01}, "Zn3": {"Vzz_1e21_V_per_m2": 7.95, "asymmetry": 0.15, "Vzz_axis": "at 79° to its shortest bond (to P)", "isotope": "67Zn", "quadrupole_coupling_size_MHz": 23.5, "highest_NQR_line_MHz": 7.01}, "P1": {"Vzz_1e21_V_per_m2": -1.9, "asymmetry": 0.15}, "P2": {"Vzz_1e21_V_per_m2": -1.47, "asymmetry": 0.64}, "P3": {"Vzz_1e21_V_per_m2": -1.45, "asymmetry": 0.73}}}, "ground_state": {"method": "r²SCAN", "program": "our DFT code", "energy_above_hull_meV_per_atom": 0, "magnetic_order": "none"}, "notes_on_the_results": {"notes": ["The remaining notes are on the crystal's structure and ground state.", "Only estimates put some other structures of this formula higher, so one may still be lower. They rest partly on a stored DFT result in ABINIT's r²SCAN, shifted by a fit to the scale of our DFT code's r²SCAN, and partly on a structure that a learned potential relaxed, and DFT didn't.", "At its size, the gap in r²SCAN is typically 20 to 40% too narrow, by our tests, and can be under half the real one."]}, "run_times": {"this_property": ["Our DFT code, r²SCAN single point with electric field gradients (40 atoms, 64 k-points): 16 s on 16 vCPUs (AMD EPYC)."]}}